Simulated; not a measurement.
{"formula": "ZrS2", "space_group": "P6_3mc", "property": "Pockels effect", "method": {"name": "r²SCAN perturbation theory for χ⁽²⁾, the Raman tensors and the Born charges, and r²SCAN+rVV10 finite displacements for the vibrations at Γ, in a clamped cell at 0 K and at low optical frequency", "program": "The DFT code, with our own scripts for combining those by Veithen, Gonze and Ghosez's formula", "known_error": "In our tests on three crystals whose gaps in r²SCAN are under 1.5 eV, CdSe's r was 0.9 times the measured one, GaAs's 1.4 times, and CuCl's had the wrong sign."}, "notes": ["r is in Voigt's notation, with x along a and z along c. Symmetry gives the entries that aren't listed, and all change sign in the inverted crystal.", "Each largest value is over all polarisations of the light and directions of the field. The field's sense, which isn't given, is the one that makes r positive, and its parts' signs follow that.", "A field E changes the refractive index n by −n³rE/2.", "The remaining notes are on the crystal's structure and ground state.", "The gap in r²SCAN+rVV10 is typically 20 to 30% too narrow, by our tests."], "structure": {"cell": {"a": 3.677, "c": 11.854}, "sites": [["Zr", "2b", "1/3", "2/3", 0], ["S", "2a", 0, 0, 0.1216], ["S", "2b", "1/3", "2/3", 0.3785]], "relaxed_in": "r²SCAN+rVV10", "starting_structure": "a calculated one from the Open Quantum Materials Database"}, "values": {"largest_r_pm_per_V": 1.57, "largest_n3r_pm_per_V": 22.8, "largest_n3r_over_the_permittivity_along_the_field_pm_per_V": 2.99, "of_the_largest_r": {"light_polarised": "at θ = 17° from z, at any φ", "field": "at θ = 25° from z and at the light's φ plus 180°", "electrons_part_pm_per_V": 1.33, "ions_part_pm_per_V": 0.24, "clamped_permittivity_along_the_field": 11.8, "vibrations_that_give_most": [{"frequency_cm-1": 328, "part_pm_per_V": -0.44, "kinetic_energy": "59% on S and 41% on Zr"}, {"frequency_cm-1": 322, "part_pm_per_V": 0.42, "kinetic_energy": "99% on S"}, {"frequency_cm-1": 162, "part_pm_per_V": 0.25, "kinetic_energy": "59% on S and 41% on Zr"}]}, "of_the_largest_n3r": {"light_polarised": "at θ = 54° from z, at any φ", "field": "at θ = 64° from z and at the light's φ plus 180°", "refractive_index": 2.649, "r_pm_per_V": 1.23, "electrons_part_pm_per_V": 0.3, "ions_part_pm_per_V": 0.92, "vibrations_that_give_most": [{"frequency_cm-1": 162, "part_pm_per_V": 0.92, "kinetic_energy": "59% on S and 41% on Zr"}]}, "of_the_largest_n3r_over_the_permittivity": {"light_polarised": "along c", "field": "along c", "refractive_index": 2.178, "r_pm_per_V": 1.56, "electrons_part_pm_per_V": 1.59, "ions_part_pm_per_V": -0.02, "clamped_permittivity_along_the_field": 5.4, "vibrations_that_give_most": [{"frequency_cm-1": 328, "part_pm_per_V": -0.52, "kinetic_energy": "59% on S and 41% on Zr"}, {"frequency_cm-1": 322, "part_pm_per_V": 0.5, "kinetic_energy": "99% on S"}]}, "r_pm_per_V": {"r33": 1.56, "r51": -1.16, "r13": -0.01}, "electrons_parts_pm_per_V": {"r33": 1.59, "r51": -0.09, "r13": -0.04}, "ions_parts_pm_per_V": {"r33": -0.02, "r51": -1.07, "r13": 0.03}, "refractive_indices_for_light_polarised": {"across c": 3.07, "along c": 2.178}}, "measured": ["Measured on ZrS2 (P-3m1): refractive index 3.14 (in the basal plane).", "Measured on ZrS2 (P-3m1): refractive index 1.74 (along c)."], "ground_state": {"method": "r²SCAN+rVV10", "program": "dft", "energy_above_hull_meV_per_atom": 0, "magnetic_order": "none"}, "notes_on_the_results": {"notes": ["The electrons' response keeps r²SCAN's own gap, which is about 1.3 eV on its k-mesh, though a mesh can miss the band edges. The cell is clamped, as above its acoustic resonances, so the part that a piezoelectric strain adds is left out."]}, "run_times": {"this_property": ["r²SCAN DFPT Raman tensors and χ⁽²⁾ with their ground state (6 atoms, 72 k-points, 676-point k-mesh for the density and further k-points of its own for the field's response): 57 s on 16 vCPUs (AMD EPYC).", "r²SCAN+rVV10 finite-difference Γ-point phonons with their ground state (6 atoms, 192 k-points): 16 s on 16 vCPUs (AMD EPYC).", "r²SCAN DFPT permittivity and Born charges with their ground state (6 atoms, 192 k-points, 576-point k-mesh for the density and further k-points of its own for the field's response): 50 s on 4 vCPUs (AMD EPYC).", "Together these used 23 vCPU-minutes."]}}